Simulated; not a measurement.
{"formula": "SrIrAs", "space_group": "I4_1md", "property": "Mössbauer parameters", "of": {"nucleus": "193Ir"}, "method": {"name": "r²SCAN", "program": "dft", "known_error": "These runs use's own PAW data, which differ from the ground state's."}, "notes": ["Spin–orbit coupling is left out, which can move the gradients at and beside Ir. In our tests it moved some heavy elements' by next to nothing, and Bi's in Bi₂Se₃ by over half.", "Where the asymmetry is near 1, the signs and Vzz's axis say little.", "The line was fitted to shifts from −2.26 to +0.26 mm/s, so one outside that range may be further off."], "values": {"sites": {"Ir": {"isomer_shift_mm_per_s": 0.37, "quadrupole_splitting_mm_per_s": 3.35, "Vzz_1e21_V_per_m2": 19.2, "asymmetry": 0.92, "Vzz_axis": "at right angles to c"}}}, "structure": {"cell": {"a": 4.395, "c": 14.077}, "sites": [["Sr", "4a", 0, 0, 0], ["Ir", "4a", 0, 0, 0.4117], ["As", "4a", 0, 0, 0.5827]], "relaxed_in": "r²SCAN", "starting_structure": "a calculated one from the Alexandria database"}, "ground_state": {"method": "r²SCAN", "program": "dft", "energy_above_hull_meV_per_atom": 77, "magnetic_order": "none"}, "notes_on_the_results": {"notes": ["The parameters are for atoms at rest. Velocities are for the γ ray of 73 keV. The splitting has the sign of eQVzz, for the ground level's tabulated quadrupole moment Q of +751 mb (Stone, IAEA, INDC(NDS)-0833, 2021).", "By Löwdin's projections in the DFT code, Ir's d orbitals hold 8.19 electrons, and dxy + dx²−y² − (dxz + dyz)/2 − dz² is −0.32, with z along the axis of Vzz. These counts move charge from anions to cations, so they compare only between sites with like neighbours, and to about 0.03 electron. A positive imbalance makes Vzz more positive, but uneven p orbitals, which aren't counted, often outweigh it.", "The isomer shift is against Ir metal, from the density at the nucleus by a straight line that is fitted to the measured shifts of 7 sites. So few sites make the known error itself unsure, and five of them are complex ions, which we calculated in salts of our own choice.", "The remaining notes are on the crystal's structure and ground state.", "The crystal lies 77 meV per atom above another structure of this formula, one built by analogy with a form of SrIrP, in space group P2_13."]}, "run_times": {"this_property": ["r²SCAN single point with electric field gradients (6 atoms, 3,087 k-points): 85 s on 4 vCPUs (Intel Xeon).", "r²SCAN single point with electric field gradients on a coarser k-mesh as a check (6 atoms, 1,600 k-points): 52 s on 4 vCPUs (Intel Xeon).", "r²SCAN single point (6 atoms, 800 k-points): 37 s on 4 vCPUs (Intel Xeon).", "Together these used 12 vCPU-minutes."]}}